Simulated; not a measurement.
{"formula": "Ni2Si3", "space_group": "P6_3/mmc", "property": "surface energy and work function", "of": {"face": "(0 0 0 1)", "termination": "Si, with Ni at 0.87 Å beneath it as cut"}, "method": {"name": "r²SCAN on a slab", "program": "dft", "known_error": "In our r²SCAN tests, work functions were 0.2 eV too low on average and up to 0.7 (37 faces of 16 crystals), and five elements' mean surface energies within 21% of measurement; compounds' are untested."}, "notes": ["The slab has no spin, so any moment that Ni would take up at the face is left out.", "The surface stress is rough: in our test on one face of a metal, it went from 0.8 to 1.9 N/m with the mesh and the thickness.", "The cut breaks 25.9 Si–Si (2.55 Å) and 17.3 Ni–Si (2.30 Å) bonds per nm², for the two new faces together.", "The slab is bare and stoichiometric. A learned potential (PET-OMat) chose its cut and starting positions, from which r²SCAN relaxed it. A reconstruction may have been missed, and no other thickness was tried."], "structure": {"cell": {"a": 3.656, "c": 11.077}, "sites": [["Ni", "4f", "1/3", "2/3", 0.1431], ["Si", "2b", 0, 0, 0.25], ["Si", "4f", "1/3", "2/3", 0.5643]], "relaxed_in": "r²SCAN", "starting_structure": "a calculated one from the Alexandria database", "slab": {"atoms": 10, "thickness_A": 11.1, "surface_cell": {"a": 3.66, "b": 3.66, "gamma": 120.0}}}, "values": {"surface_energy_J_per_m2": 1.81, "work_function_eV": 4.47, "tensile_surface_stress_averaged_over_directions_N_per_m": -0.2, "outer_atoms_move_out_from_slab_middle_A": {"Si": -0.24}}, "ground_state": {"method": "r²SCAN", "program": "dft", "energy_above_hull_meV_per_atom": 15, "magnetic_order": "none"}, "notes_on_the_results": {"notes": ["Another cut of this face gives 1.94 J/m²."]}, "run_times": {"this_property": ["The learned potential PET-OMat, first guess at the structure, which DFT may not use (10 atoms): 8 s on 4 vCPUs (Intel Xeon).", "The learned potential PET-OMat, screening and relaxations of candidate slabs, 3 runs (at most 112 atoms): from 20 s (1 face) to 5.6 min (14 faces) on 16 vCPUs (AMD EPYC), summing to 7.3 min.", "r²SCAN relaxation in a fixed cell (50 atoms, 30 k-points, cell with vacuum, 6 steps): 4 s on one H100 GPU.", "r²SCAN relaxation in a fixed cell (40 atoms, 40 k-points, cell with vacuum, 5 steps): 2.1 min on 4 vCPUs (Intel Xeon 6975P-C).", "r²SCAN single point (50 atoms, 60 k-points, cell with vacuum): 4 s on one H100 GPU.", "r²SCAN single point, 2 runs: 24 s (40 atoms, 75 k-points, cell with vacuum) and 46 s (10 atoms, 1,620 k-points) on 16 vCPUs (AMD EPYC).", "r²SCAN single point (10 atoms, 1,575 k-points): 89 s on 4 vCPUs (Intel Xeon Platinum 8259CL).", "r²SCAN relaxation in a fixed cell (10 atoms, 100 k-points, cell with vacuum, 4 steps): 11 s on 4 vCPUs (Intel Xeon).", "r²SCAN relaxation in a fixed cell (20 atoms, 60 k-points, cell with vacuum, 5 steps): 40 s on 16 vCPUs (Intel Xeon).", "r²SCAN single point, 2 runs (10 atoms): 14 s (225 k-points, cell with vacuum) and 20 s (1,350 k-points) on 4 vCPUs (Intel Xeon).", "r²SCAN single point, 2 runs (20 atoms): 16 s (135 k-points, cell with vacuum) and 52 s (810 k-points) on 16 vCPUs.", "Together these used 3.1 vCPU-hours and 9 s of an H100.", "These runs were for 4 cuts of its faces together."]}}